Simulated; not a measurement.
{"property": "migration barrier, by several methods", "host": "In2O3", "host_structure": "bixbyite", "defect": "interstitial Mn", "charge": 2, "unpaired_electrons": 5, "definition": "The highest point of the lowest path that was found on which the guest can travel without end in at least one direction, counted from the defect's lowest form (a form is a relaxed local minimum), at a fixed charge and spin. As for diffusion in equilibrium, the path needn't pass through that form, though a guest that starts there has to get out of it first. The guest may take a host atom's site while that atom stays beside it (within 3.3 Å for the lowest form, unless the path has a lower one, and about 4.7 Å on the way, or 0.3 Å more in the larger cell). It leaves out the energy to form the defect, and any trapping at others. That path is r²SCAN's, for travel in all three dimensions. A rough first look in r²SCAN tried the charges +3, +2, +1 and 0, and set aside +1 and 0, for which it had no lowest form that held its carriers. This one was taken as the lowest of the rest over part of the gap. It needn't be the stable one at a given Fermi level.", "in_every_method": "The structures are r²SCAN's, in fixed supercells on the host's r²SCAN lattice, and the other methods' values are at those. A method shares the doubts of those that it builds on. There is no zero-point, thermal or spin–orbit term, and the two functionals have no added dispersion term. The number of unpaired electrons is held. A charged cell has a uniform background, and no correction, which would nearly cancel in a barrier.", "check_against_measurements": "The only measured barriers of interstitials in oxides were of H, Li and He in TiO₂, SnO₂ and In₂O₃. The methods agreed far better with each other than with those. The search can miss a lower form or path, which no later method would mend, and a measured barrier can include trapping or be along a harder direction.", "methods": [{"method": "r²SCAN", "program": "dft", "how": "Plane-wave PAW DFT, on the host's r²SCAN lattice, with the supercell fixed and all atoms free. Forms were relaxed from many starts and joined by climbing-image elastic bands, in r²SCAN at 420 eV, in 80 sites with one mean-value k-point. The search then went on from its low forms and hops in 320 sites with one mean-value k-point. In all it took 110 relaxations and 32 bands in r²SCAN. r²SCAN's barrier is from single points on the deciding structures, at 520 eV with 2×2×2 k-points. Those runs were made earlier, and aren't among the times below.", "known_error": "It missed 5 measured barriers in oxides by 0.42 eV on average (at worst 1.16 too low).", "barrier_eV": 0.74}, {"method": "HSE06", "program": "dft", "how": "r²SCAN's value, plus the change from r²SCAN to HSE06 in self-consistent single points, in 80 sites at 520 eV with one mean-value k-point.", "known_error": "It missed 5 measured barriers in oxides by 0.44 eV on average (at worst 1.17 too low).", "barrier_eV": 0.78}, {"method": "RPA+ on r²SCAN's orbitals", "program": "dft", "how": "r²SCAN's value, plus the change from r²SCAN to exact exchange with random-phase correlation and a local short-range correction, evaluated once on r²SCAN's orbitals. That is for the whole cell of 80 sites at 500 eV, without the cores' correlation, at the one k-point (½, ½, 0).", "known_error": "It missed 5 measured barriers in oxides by 0.47 eV on average (at worst 1.16 too low). Another k-point moved its change by up to 0.24 eV in a test with a small gap, and by 0.03 or less in four others.", "barrier_eV": 0.91, "each_run_with_its_scf": ["26.6 minutes on 32 vCPUs, with 29 GiB", "29.8 minutes on 32 vCPUs, with 29 GiB"]}, {"method": "RPA+ on HSE06's orbitals", "program": "dft", "how": "HSE06's value, plus the change from HSE06 to exact exchange with random-phase correlation and a local short-range correction, evaluated once on HSE06's orbitals. That is for the whole cell of 80 sites at 500 eV, without the cores' correlation, at the one k-point (½, ½, 0).", "known_error": "It missed 5 measured barriers in oxides by 0.47 eV on average (at worst 1.16 too low). Other k-points moved its change by up to 0.05 eV in five hops in Si and Ge.", "barrier_eV": 0.94, "each_run_with_its_scf": ["32.3 minutes on 32 vCPUs, with 38 GiB", "37.2 minutes on 32 vCPUs, with 38 GiB"]}, {"method": "CCSD(T) embedded in RPA+", "program": "dft", "how": "The value in RPA+ on HSE06's orbitals, plus the change when coupled cluster with singles, doubles and perturbative triples replaces it for 61 electrons on and around 1 Mn and 6 O, in the same cell and at the same k-point. It keeps about 8 to 11 virtual natural orbitals for each occupied one, with an MP2 correction for more. The rest of the crystal stays in RPA+.", "known_error": "It missed 5 measured barriers in oxides by 0.46 eV on average (at worst 1.13 too low). A larger region or more virtual orbitals moved it by up to 0.03 eV in five simple closed-shell hops.", "barrier_eV": 0.96, "each_run_with_its_scf_and_rpa": ["108.8 minutes on 60 vCPUs, with 93 GiB", "139.2 minutes on 60 vCPUs, with 94 GiB"]}], "warnings_in_those_runs": {"correlation_precision": "With these settings, the correlated method runs partly below double precision."}, "structures": {"about": "r²SCAN's places in the smaller cell, in Å, of the atoms near the change, at the minimum and then at the saddle, where like atoms are paired by nearness. The saddle needn't lie beside the minimum, so the arrows needn't show a single hop, and an atom's periodic image may be nearer to the guest than the place that is shown. A star marks CCSD(T)'s region.", "unit_cell_ang": [[10.157, 0.0, 0.0], [0.0, 10.157, 0.0], [0.0, 0.0, 10.157]], "supercell_ang": [[0.0, 10.157, 0.0], [10.157, 0.0, 0.0], [0.0, 0.0, -10.157]], "atoms": ["Mn* 0.00 0.00 0.00 → -0.77 -0.68 -0.84", "O* 0.09 -0.13 -2.12 → 0.28 -0.35 -2.36", "O* -2.12 -0.09 0.13 → -2.23 -0.14 0.28", "O* 0.11 -2.29 -0.24 → 0.13 -2.35 -0.30", "O* 0.13 2.12 0.09 → 0.10 2.20 0.02", "O* 2.29 0.24 0.12 → 2.42 0.26 0.08", "O* -0.24 -0.11 2.29 → -0.28 -0.12 2.43", "In -1.52 1.52 -1.52 → -1.47 1.74 -1.44", "O -2.71 0.24 -2.63 → -2.58 0.29 -2.53", "In 1.78 -1.44 -1.37 → 1.91 -1.36 -1.29", "In -1.37 -1.78 1.45 → -1.35 -1.72 1.57", "In 1.44 1.37 1.79 → 1.28 1.23 1.61", "O -2.19 -2.49 -2.63 → -2.17 -2.44 -2.56", "In -3.43 -1.31 -1.22 → -3.53 -1.34 -1.19", "O -2.67 -2.89 0.14 → -2.63 -2.87 0.18", "In -1.24 -0.98 -3.79 → -1.24 -0.99 -3.87", "In -1.23 -3.83 -1.22 → -1.25 -3.89 -1.20"]}, "run_times": ["r²SCAN single point, in the DFT code, 2 runs (81 atoms): 13 to 14 s each on 16 vCPUs (AMD EPYC).", "HSE06 single point, in the DFT code, 2 runs (81 atoms): 89 to 90 s each on 16 vCPUs (AMD EPYC).", "RPA+ single point on r²SCAN's orbitals, in the DFT code, 2 runs (81 atoms): 1,597 to 1,792 s each on 32 vCPUs (AMD EPYC).", "RPA+ single point on HSE06's orbitals, in the DFT code, 2 runs (81 atoms): 1,940 to 2,234 s each on 32 vCPUs (AMD EPYC).", "CCSD(T) within RPA+ single point on HSE06's orbitals, in the DFT code, 2 runs (81 atoms): 6,530 to 8,351 s each on 60 vCPUs (Intel Xeon)."]}